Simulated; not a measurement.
{"formula": "ScMgGaAl", "space_group": "Pmmm", "property": "orbital make-up of the electronic states", "method": {"name": "r²SCAN, with Löwdin's projections of the states", "program": "our DFT code", "known_error": "In our tests on 61 crystals, our DFT code and VASP agreed within 0.05 eV on a centre and 1 point on a share nine times in ten, but another choice of orbitals often changes a share by 10 to 60% of itself, and typically moves a centre by 0.1 eV, or by 0.3 for an early metal's d and 0.7 for a metal's p."}, "notes": ["Our DFT code projects the states on free atoms' orbitals, made orthogonal by Löwdin's method, and our own script averages over energy, so counts and shares are approximate.", "A shell's centre is the mean energy of the middle 80% of its filled states, over all its element's atoms, and its marks are the means around their 10% and 90% points. Its count includes its share of the bonds, so a formally empty shell has one too.", "Energies are from the Fermi level, and states are counted down to −17 eV. A shell may have gaps between its marks, so its centre is a mean and needn't be a level. Weight in a distant band can pull a mark far out, and the centre too.", "Densities of states are of both spins, and are converged to about 5%, except beside narrow peaks and in dips. Those at the Fermi level are averaged over about 0.1 eV, so beside a steep edge they take in its tail.", "The rest of the states lies in shells that aren't named, such as most elements' outer s, or in no orbital, as between the atoms. Most metals' empty p shells aren't projected on, so their neighbours' counts and shares take in part of that weight.", "The d shell of Sc is wide enough to take in part of the neighbours' states, so its weight in the filled states and at the Fermi level can be too high."], "values": {"filled_shells": {"Sc 3d": {"electrons_per_atom": 2.1, "centre_eV": -1.65, "lower_mark_eV": -4.8, "upper_mark_eV": -0.4}, "Ga 4s": {"electrons_per_atom": 1.3, "centre_eV": -6.45, "lower_mark_eV": -8.6, "upper_mark_eV": -2.8}, "Ga 4p": {"electrons_per_atom": 2.7, "centre_eV": -2.72, "lower_mark_eV": -6.2, "upper_mark_eV": -0.8}, "Al 3p": {"electrons_per_atom": 2.5, "centre_eV": -2.84, "lower_mark_eV": -7.0, "upper_mark_eV": -0.7}}, "states_at_the_fermi_level_per_eV_per_atom": 0.28, "mean_states_per_eV_per_atom_in_ranges_from_the_fermi_level": {"−1.5 to 0 eV": 0.5, "−0.3 to 0 eV": 0.29, "0 to 0.3 eV": 0.29, "0 to 1.5 eV": 0.39}, "shares_at_the_fermi_level_percent": {"Sc 3d": 50, "Al 3p": 18, "Ga 4p": 17, "Ga 4s": 1, "the rest": 13}, "states_at_the_fermi_level_per_eV_per_atom_of_its_element": {"Sc 3d": 0.56, "Ga 4s": 0.015, "Ga 4p": 0.19, "Al 3p": 0.2}}, "structure": {"cell": {"a": 4.117, "b": 4.198, "c": 4.213}, "sites": [["Sc", "1a", 0, 0, 0], ["Mg", "1g", 0, 0.5, 0.5], ["Ga", "1f", 0.5, 0.5, 0], ["Al", "1d", 0.5, 0, 0.5]], "relaxed_in": "r²SCAN", "starting_structure": "a calculated one from the Alexandria database"}, "ground_state": {"method": "r²SCAN", "program": "our DFT code", "energy_above_hull_meV_per_atom": 28, "magnetic_order": "none"}, "notes_on_the_results": {"notes": ["Within 1.5 eV of the Fermi level the density of states, per eV and atom and averaged over about 0.1 eV, is highest (0.74) at the upper end of that range. Within 1.5 eV of the Fermi level it is lowest (0.27) at +0.05 eV."]}, "run_times": {"this_property": ["Our DFT code, r²SCAN single point with density of states (4 atoms, 9×9×9 k-mesh, 16×16×16 k-mesh for the density of states): 26 s on 4 vCPUs (AMD EPYC)."]}}